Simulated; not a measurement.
{"formula": "Sr3TiO5", "space_group": "I4/mcm", "property": "large polarons", "method": {"name": "r²SCAN, by Fröhlich's model and Feynman's solution of it, from the band masses, the Born charges and the vibrations at Γ", "program": "dft", "known_error": "In our tests on six simple semiconductors and halides, the electrons' coupling lay within 20% of the value that follows from measurements in five (listed by Devreese, arXiv:cond-mat/0004497) and was half of it in CuCl (whose measured phonon we took from memory), and holes, edges of d or f bands and compounds of Pb, Bi or Po weren't tested."}, "notes": ["Masses are in electron masses, at the polar phonons' energy from each band edge, and α is the Fröhlich coupling. The model leaves out short-range forces, which can trap a carrier whatever its α.", "Here k is in the reciprocal vectors of the cell that is given.", "The remaining notes are on the crystal's structure and ground state.", "In a wide-gap oxide of Ti, V, Nb, Ta, Mo or W, the gap in r²SCAN is typically 0 to 15% below the measured edge of absorption, by our tests."], "caution": "Some of these results are doubtful; see the notes after them.", "values": {"electron_frohlich_coupling": null, "electron_polaron_binding_meV": null, "electron_polaron_mass_m_e": null, "hole_frohlich_coupling": null, "hole_polaron_binding_meV": null, "hole_polaron_mass_m_e": null, "mean_longitudinal_polar_phonon_meV": null}, "structure": {"cell": {"a": 6.897, "c": 11.448}, "sites": [["Sr", "4a", 0, 0, 0.25], ["Sr", "8h", 0.1791, 0.6791, 0], ["Ti", "4b", 0, 0.5, 0.25], ["O", "4c", 0, 0, 0], ["O", "16l", 0.1453, 0.6453, 0.3474]], "relaxed_in": "r²SCAN", "starting_structure": "a calculated one from the Alexandria database"}, "ground_state": {"method": "r²SCAN", "program": "dft", "energy_above_hull_meV_per_atom": 64, "magnetic_order": "none"}, "notes_on_the_results": {"notes": ["A vibration at Γ is imaginary, at 80i cm⁻¹, so the crystal would distort. That vibration's kinetic energy is 61% Sr and 36% O.", "ε∞ is 3.68. What follows is for the undistorted crystal, and leaves out any vibration that stays imaginary with the long wave's own field. By the others, 1/ε∞ − 1/ε₀, as a mean over directions, is 0.328, which is over 1/ε∞, as it can be only in an unstable crystal. The longitudinal polar modes that screen most lie between 2 and 103 meV. One mean stands for them only roughly. Of all this, only ε∞ counts as a value.", "Electrons, at the zone-boundary point k = (0.5, 0.5, 0): the conductivity mass is 1.3, and α uses ⟨√m⟩² = 1.3. Summed over the polar modes, α is 13.24, and with a mean phonon of 18 meV the length √(ħ/2mω) is 12.7 Å. The polaron is bound by 381 meV, and its mass is 1200. With the band's anisotropy, the coupling is taken to add to the polaron's mass as α = 15.58 would in a round band. The polaron's binding and mass are unsure, since so strongly coupled a carrier may well trap itself and hop, which a large polaron's model doesn't describe. None of these numbers for the electrons counts as a value, since the crystal would distort.", "Holes, at the zone-boundary point k = (0, 0, 1): the conductivity mass is 1.6, and α uses ⟨√m⟩² = 3.7, over 2 bands. Summed over the polar modes, α is 26.66, and with a mean phonon of 15 meV the length √(ħ/2mω) is 8.3 Å. The polaron is bound by 1180 meV, and its mass is 2700. With the band's anisotropy, the coupling is taken to add to the polaron's mass as α = 17.63 would in a round band. The bands' mixing, which is left out, would make the polaron heavier. By direction and band, the masses run from about 0.64 to 61 or more, so one mass stands for them only roughly. The polaron's binding and mass are unsure, since so strongly coupled a carrier may well trap itself and hop, which a large polaron's model doesn't describe. None of these numbers for the holes counts as a value, since the crystal would distort."]}, "run_times": {"this_property": ["r²SCAN DFPT Γ-point phonons, permittivity and Born charges with their ground state (18 atoms, 32 k-points, further k-points of its own for the field's response): 28 s on 16 vCPUs (AMD EPYC).", "r²SCAN single point with band energies, 2 runs (18 atoms, 32 k-points): 9 s (bands at 5 k-points) and 18 s (bands at 42 k-points) on 4 vCPUs (AMD EPYC).", "r²SCAN single point with band energies (18 atoms, 32 k-points, bands at 49 k-points): 8 s on 16 vCPUs (AMD EPYC).", "Together these used 11 vCPU-minutes."]}}